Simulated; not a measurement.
{"formula": "V6O5F19", "space_group": "P1", "property": "orbital make-up of the electronic states", "method": {"name": "r²SCAN+U+rVV10 (U = 1 eV on V), with Löwdin's projections of the states", "program": "our DFT code", "known_error": "In our tests on eleven compounds of Cr to Ni, VASP's U, which acts on other orbitals than our DFT code's, gave the d states 1 to 9 points more of the valence edge, in one made the lowest empty state another band's, and moved the d states' centre up by up to 0.4 eV and the anion's p down by up to 0.6 in the five where those were compared, while another choice of orbitals often changes a share by 10 to 60% of itself."}, "notes": ["Our DFT code projects the states on free atoms' orbitals, made orthogonal by Löwdin's method, and our own script averages over energy, so counts and shares are approximate.", "A shell's centre is the mean energy of the middle 80% of its filled states, over all its element's atoms, and its marks are the means around their 10% and 90% points. Its count includes its share of the bonds, so a formally empty shell has one too.", "What a shell has below the lowest energy that is counted, as in the 2s bands of N, O and F, is left out, so its count can be short.", "Energies are from the valence-band top, and states are counted down to −12 eV. A shell may have gaps between its marks, so its centre is a mean and needn't be a level. Weight in a distant band can pull a mark far out, and the centre too.", "The U lowers the filled states of the shell that it acts on and raises the empty ones, so these figures depend on its size.", "The shares of the highest filled and the lowest empty state are means over any states that are degenerate with them. Those within 0.3 eV can differ, since a flatter band nearby can outweigh that state.", "The rest of the states lies in shells that aren't named, such as most elements' outer s, or in no orbital, as between the atoms. Most metals' empty p shells aren't projected on, so their neighbours' counts and shares take in part of that weight.", "The remaining notes are on the crystal's structure and ground state.", "In our tests on five chlorides and bromides, the gap in r²SCAN with a U was up to 1.5 eV too narrow. We have tested no fluoride, whose gap may be several eV too narrow.", "r²SCAN+U+rVV10 can choose the wrong magnetic order, or give one to a crystal that really has none.", "A U can give moments to a compound with one d electron that really has none, as it does the metal SrVO₃, and VO₂, whose ions really pair."], "caution": "The crystal's structure or ground state is in some doubt; see the notes after the results.", "structure": {"cell": {"a": 5.042, "b": 5.377, "c": 13.729, "alpha": 81.16, "beta": 89.94, "gamma": 89.49}, "sites": [["V", "1a", 0, 0, 0], ["V", "1a", -0.0065, 0.5608, 0.6661], ["V", "1a", 0.0994, 0.273, 0.3426], ["V", "1a", 0.4783, 0.0303, 0.6728], ["V", "1a", 0.535, 0.5018, 0.9998], ["V", "1a", 0.5976, 0.742, 0.3266], ["O", "1a", 0.3403, 0.4478, 0.3666], ["O", "1a", 0.3092, 0.7786, 0.7], ["O", "1a", 0.7083, 0.7518, 0.9709], ["O", "1a", 0.84, 0.5648, 0.3021], ["O", "1a", 0.8241, 0.2517, 0.9713], ["F", "1a", 0.1255, 0.284, 0.2163], ["F", "1a", 0.1204, 0.9428, 0.8867], ["F", "1a", 0.1285, 0.6185, 0.5493], ["F", "1a", 0.2011, 0.2583, 0.7005], ["F", "1a", 0.2267, 0.6226, 0.0362], ["F", "1a", 0.2328, -0.0375, 0.3689], ["F", "1a", 0.3049, 0.1191, 0.0366], ["F", "1a", 0.403, 0.78, 0.2207], ["F", "1a", 0.403, 0.1248, 0.5495], ["F", "1a", 0.4119, 0.4433, 0.8873], ["F", "1a", 0.6253, 0.725, 0.4532], ["F", "1a", 0.6241, 0.065, 0.7844], ["F", "1a", 0.6276, 0.3902, 0.1201], ["F", "1a", 0.7055, 0.3878, 0.6357], ["F", "1a", 0.7304, 0.0492, 0.3009], ["F", "1a", 0.7934, 0.8806, 0.635], ["F", "1a", 0.9015, 0.8895, 0.1197], ["F", "1a", 0.9051, 0.2338, 0.4487], ["F", "1a", 0.9103, 0.5622, 0.7883]], "relaxed_in": "r²SCAN+U+rVV10 (U = 1 eV on V)", "starting_structure": "a calculated one from the Materials Project"}, "values": {"filled_shells": {"V 3d": {"electrons_per_atom": 2.7, "centre_eV": -4.59, "lower_mark_eV": -5.9, "upper_mark_eV": -2.1}, "O 2p": {"electrons_per_atom": 4.5, "centre_eV": -3.31, "lower_mark_eV": -5.4, "upper_mark_eV": -1.7}, "F 2p": {"electrons_per_atom": 5.4, "centre_eV": -3.67, "lower_mark_eV": -5.5, "upper_mark_eV": -2.3}}, "shares_within_0.3_eV_of_the_valence_band_top_percent": {"V 3d": 74, "F 2p": 22, "O 2p": 2, "the rest": 2}, "shares_within_0.3_eV_of_the_conduction_band_bottom_percent": {"V 3d": 75, "F 2p": 17, "O 2p": 6, "the rest": 2}, "shares_of_the_highest_filled_state_percent": {"V 3d": 73, "F 2p": 23, "O 2p": 2, "the rest": 2}, "shares_of_the_lowest_empty_state_percent": {"V 3d": 73, "O 2p": 17, "F 2p": 8, "the rest": 3}}, "ground_state": {"method": "r²SCAN+U+rVV10", "program": "our DFT code", "energy_above_hull_meV_per_atom": 21, "magnetic_order": "antiferromagnetic"}, "notes_on_the_results": {"notes": ["The remaining notes are on the crystal's structure and ground state.", "The crystal's relaxation moved far from the starting structure.", "Another structure of this formula, one from the Materials Project in space group P1 too but with its atoms arranged differently, lies 5 meV per atom below the crystal.", "The electrons with a U may settle in several states, and this is the lowest that a search found in this cell."]}, "run_times": {"this_property": ["Our DFT code, r²SCAN+U+rVV10 single point with density of states (60 atoms, 45 k-points, 264-point k-mesh for the density of states, spin-polarised): 15 min on 16 vCPUs (AMD EPYC)."]}}